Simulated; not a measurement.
{"formula": "LiYP4O12", "space_group": "C2/c", "property": "electric field gradients and quadrupole couplings", "method": {"name": "r²SCAN", "program": "dft", "known_error": "In our tests on 74 crystals, 83 quadrupole couplings of various elements lay typically 10% from the measured ones, and within 25% four times in five, though small ones can be far off."}, "notes": ["The gradients are for atoms at rest. Vzz is the tensor's principal value of largest size. A coupling is the size of eQVzz/h, for the isotope's tabulated quadrupole moment Q (Stone, IAEA, INDC(NDS)-0833, 2021). A site's number counts its element's sites in the structure's order.", "The remaining notes are on the crystal's structure and ground state.", "The gap in r²SCAN is typically 20 to 30% too narrow, by our tests."], "caution": "Some of these results are doubtful; see the notes after them.", "structure": {"cell": {"a": 16.26, "b": 7.025, "c": 9.581, "beta": 126.13}, "sites": [["Li", "4e", 0, 0.2065, 0.25], ["Y", "4e", 0, 0.7028, 0.25], ["P", "8f", 0.1372, 0.0531, 0.615], ["P", "8f", 0.1461, 0.3489, 0.1953], ["O", "8f", 0.0646, 0.0038, 0.4271], ["O", "8f", 0.0703, 0.4149, 0.2244], ["O", "8f", 0.1129, 0.2171, 0.683], ["O", "8f", 0.1279, 0.3833, 0.0261], ["O", "8f", 0.1567, 0.1245, 0.2338], ["O", "8f", 0.2449, 0.0792, 0.6477]], "relaxed_in": "r²SCAN", "starting_structure": "a calculated one from the Materials Project"}, "values": {"sites": {"Li": {"Vzz_1e21_V_per_m2": -0.167, "asymmetry": 0.31, "Vzz_axis": "along b", "isotope": "7Li", "quadrupole_coupling_size_MHz": 0.162, "highest_NQR_line_MHz": 0.082}, "Y": {"Vzz_1e21_V_per_m2": 3.43, "asymmetry": 0.98}, "P1": {"Vzz_1e21_V_per_m2": -6.85, "asymmetry": 0.64}, "P2": {"Vzz_1e21_V_per_m2": -7.16, "asymmetry": 0.63}, "O1": {"Vzz_1e21_V_per_m2": 8.78, "asymmetry": 0.31, "isotope": "17O", "quadrupole_coupling_size_MHz": 5.43, "highest_NQR_line_MHz": 1.6}, "O2": {"Vzz_1e21_V_per_m2": 8.68, "asymmetry": 0.17, "isotope": "17O", "quadrupole_coupling_size_MHz": 5.37, "highest_NQR_line_MHz": 1.6}, "O3": {"Vzz_1e21_V_per_m2": 8.71, "asymmetry": 0.06, "isotope": "17O", "quadrupole_coupling_size_MHz": 5.39, "highest_NQR_line_MHz": 1.62}, "O4": {"Vzz_1e21_V_per_m2": 8.2, "asymmetry": 0.25, "isotope": "17O", "quadrupole_coupling_size_MHz": 5.08, "highest_NQR_line_MHz": 1.5}, "O5": {"Vzz_1e21_V_per_m2": 13.1, "asymmetry": 0.36, "isotope": "17O", "quadrupole_coupling_size_MHz": 8.13, "highest_NQR_line_MHz": 2.38}, "O6": {"Vzz_1e21_V_per_m2": 13.7, "asymmetry": 0.32, "isotope": "17O", "quadrupole_coupling_size_MHz": 8.51, "highest_NQR_line_MHz": 2.51}}}, "ground_state": {"method": "r²SCAN", "program": "dft", "energy_above_hull_meV_per_atom": 0, "magnetic_order": "none"}, "notes_on_the_results": {"notes": ["Where the asymmetry is near 1, Vzz's sign and axis say little."]}, "run_times": {"this_property": ["r²SCAN single point with electric field gradients (36 atoms, 96 k-points): 13 s on 16 vCPUs (AMD EPYC)."]}}